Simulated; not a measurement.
{"formula": "ScVIr2Sb2", "space_group": "Pmn2_1", "property": "Bader charges", "method": {"name": "r²SCAN, with Bader's analysis of the density", "program": "our DFT code", "known_error": "In our tests on over 100 crystals, our DFT code's and VASP's mean charges of an element differed by 0.01 e in the median, and by about 0.3 e at most, in perchlorates, where our DFT code's match a calculation with all the electrons."}, "notes": ["Sites are numbered by element in the order of the structure's list, and are given only where an element's atoms differ by 0.05 e or more.", "A Bader charge is not an oxidation state: in a salt it's usually smaller, and in an alloy it also counts how the atoms share the space.", "Our own script averages the atoms' charges, and gives any maximum of the density on a bond between two like atoms of a non-metal or metalloid to those atoms.", "The values leave out spin–orbit coupling."], "caution": "The crystal's structure or ground state is in some doubt; see the notes after the results.", "values": {"mean_charges_e": {"Sc": 1.6, "V": 1.26, "Ir": -1.56, "Sb": 0.13}, "charges_of_unlike_sites_e": {"Ir1": -1.51, "Ir2": -1.61, "Sb1": 0.03, "Sb2": 0.22}, "mean_basin_volumes_Å3": {"Sc": 10.8, "V": 11.1, "Ir": 24.6, "Sb": 23.1}}, "structure": {"cell": {"a": 4.385, "b": 8.698, "c": 6.157}, "sites": [["Sc", "2a", 0, 0.1258, 0], ["V", "2a", 0, 0.6212, 0.0227], ["Ir", "2a", 0, 0.3887, 0.2795], ["Ir", "2a", 0, 0.8547, 0.2392], ["Sb", "2a", 0, 0.1217, 0.4952], ["Sb", "2a", 0, 0.6285, 0.531]], "relaxed_in": "r²SCAN", "starting_structure": "a calculated one from the Open Quantum Materials Database"}, "ground_state": {"method": "r²SCAN", "program": "our DFT code", "energy_above_hull_meV_per_atom": 0, "magnetic_order": "none"}, "notes_on_the_results": {"notes": ["The remaining notes are on the crystal's structure and ground state.", "In r²SCAN, a gap as narrow as this crystal's is often half the real one, or less."]}, "run_times": {"this_property": ["Our DFT code, r²SCAN single point with Bader charges (12 atoms, 180 k-points): 66 s on 4 vCPUs (AMD EPYC)."]}}